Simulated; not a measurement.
{"formula": "Pu2ON", "space_group": "R-3m", "property": "magnetic ground state among collinear orders", "method": {"name": "r²SCAN", "program": "dft", "known_error": "On compounds of Ce, Yb and the actinides in our tests, it told rightly whether a magnet has a net moment or is an antiferromagnet in 29 of 41, and gave moments to 30 of 43 that have no magnetic order."}, "notes": ["The moments are spins alone, and a site's is that within a sphere whose radius is about 0.4 of its atom's shortest bond.", "The values with spin–orbit coupling rest on a further run, with no atom moved and the spins started along c. All the others leave it out. A small change in an actinide's spin doesn't show that the coupling matters little.", "A partly filled 5f shell has several states in r²SCAN, and a calculation can end in one that is up to 0.1 eV per atom above the lowest, with another gap and another ranking of the magnetic orders. In our tests, r²SCAN's volumes for metals with moments on plutonium ran from 6% too small to 10% too large.", "The moments on plutonium are the spins alone, without the orbital moment, which opposes the spin and is usually as large or larger. The real moments on plutonium, and their order, may be quite different, and in many such metals they vanish. With five 5f electrons plutonium's real moment is about 1 μB at most, and with six it is zero, so a larger spin here doesn't mean a larger real moment.", "The fillings of the 5f orbitals in these states weren't compared, so some of the difference between them may not be a coupling of the spins.", "DFT can miss strong correlation in the 5f bands of plutonium, so the real states at the Fermi level may be quite different.", "r²SCAN can give a metal moments that are too large, or that the real one lacks, and can choose the wrong order."], "caution": "Some of these results are doubtful; see the notes after them.", "values": {"magnetic_order": "antiferromagnetic", "kind_of_order_is_decided_in_this_method": true, "net_moment_μB_per_formula_unit": 0.0, "site_moments_μB": {"Pu": [4.44, -4.44], "N": [0.23, -0.23]}, "with_spin_orbit": {"sizes_of_spin_moments_μB": {"Pu": 4.23, "N": 0.21}}, "without_it_on_the_same_k_points": {"sizes_of_spin_moments_μB": {"Pu": 4.44, "N": 0.23}}, "list_of_orders": [{"order": "the ground state's order (spins opposed in none of the Pu–Pu pairs at 3.48 Å, none at 3.51 Å, all at 3.54 Å, none at 4.95 Å and all at 4.99 Å)", "energy_meV_per_magnetic_atom": -119}, {"order": "spins opposed in all of the Pu–Pu pairs at 3.48 Å, none at 3.51 Å, all at 3.54 Å, all at 4.95 Å and all at 4.99 Å", "energy_meV_per_magnetic_atom": -62}, {"order": "spins opposed in all of the Pu–Pu pairs at 3.48 Å, none at 3.51 Å, none at 3.54 Å, all at 4.95 Å and none at 4.99 Å", "energy_meV_per_magnetic_atom": -51}, {"order": "spins opposed in 1/3 of the Pu–Pu pairs at 3.48 Å, 2/3 at 3.51 Å, 1/3 at 3.54 Å, all at 4.95 Å and all at 4.99 Å", "energy_meV_per_magnetic_atom": -49}, {"order": "parallel spins", "energy_meV_per_magnetic_atom": 0}]}, "structure": {"cell": {"a": 3.481, "c": 17.433}, "sites": [["Pu", "6c", 0, 0, 0.2486], ["O", "3a", 0, 0, 0], ["N", "3b", 0, 0, 0.5]], "relaxed_in": "r²SCAN", "starting_structure": "a calculated one from the Alexandria database"}, "ground_state": {"method": "r²SCAN", "program": "dft", "energy_above_hull_meV_per_atom": 0}, "notes_on_the_results": {"notes": ["By their coarse meshes of k-points, the list's energies can be several meV off.", "Spins are parallel out to 3.48 Å, and opposed in all of the Pu–Pu pairs at 3.57 Å and in none at 4.93 Å. The spins form (001) layers 3.0 Å apart, two up and two down. The pairs that O or N bridges at over 140° are Pu–N–Pu at 4.93 Å (180°), all parallel; and Pu–O–Pu at 4.99 Å (180°), all opposed.", "This is the lowest state found from 12 collinear starts. The list's distances and energies, per Pu, are from rougher runs with fewer k-points, on the structure relaxed from parallel spins. With the two compared states relaxed and with the full k-points, this state lies 124 meV per Pu below parallel spins. The list leaves out further states, from −11.1 up.", "Spin–orbit coupling takes the ground state's density of states at the Fermi level from 0.60 to 0.83 per eV per atom. So large a change may come from a sharp peak, and is then unreliable."]}}